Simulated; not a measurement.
{"formula": "MnP2O7", "space_group": "P-1", "property": "lattice thermal conductivity", "of": {"temperature_K": 300}, "method": {"name": "the phonons' Boltzmann equation with three-phonon, four-phonon and isotope scattering but none by spins, and wave-like tunnelling between branches, on forces from r²SCAN+U", "program": "The DFT code, phono3py 4.13 and FourPhonon 1.3, with our own scripts for the force constants", "known_error": "In our test of r²SCAN near 300 K on 44 crystals that are bonded in three dimensions, it lay typically 13% above single crystals' measured values and 50% above polycrystals', and one in ten was off by a factor of 2. None of those was a metal or a magnet, or held hydrogen."}, "notes": ["The crystal is taken as perfectly ordered, and any mixing of its elements on one kind of site, as in a solid solution, would usually lower the conductivity, and greatly if their masses differ widely.", "The conductivity is a mean over directions, for the perfect lattice as it is at 0 K, whether or not that survives to this temperature.", "The force constants were fitted to the forces in 70 randomly displaced supercells, with Born charges found by perturbation theory with PBEsol+U, on the crystal as relaxed in that, with a U of 3.9 eV on Mn.", "The forces are those of the antiferromagnetic state that was calculated, at 0 K. Heat that the spins carry is left out, and so is their scattering of phonons. That scattering would lower the lattice's part, above all where the spins are disordered. In our test at 300 K, MnF₂, MnO and MnTe, and NiO and Fe₂O₃ with a U, came out at 0.7 to 1.4 times their measured conductivities, but Cr₂O₃ at 3.4 times.", "The strongest bonds set the cubic forces' share, which says little of a loosely held atom.", "The carriers' medians are weighted by the heat that each mode carries, and that of the free path needn't be the product of the other two. These medians follow whichever modes still carry the heat, so more scattering can raise them.", "The carriers' speed along a direction is only its part that way, and the figures that name no direction are of the mean.", "Branches are counted from the lowest at each wavevector.", "The phonons' mesh has 315 wavevectors, and a listed mode's share of the heat is that of all its equivalent wavevectors together. The modes nearest Γ also stand for the longer waves that the mesh misses, so their shares, and those of the lowest frequencies, depend on the mesh. The four-phonon rates are sampled at random, so the lifetime and share of a mode that is scattered mostly that way can be far off.", "Tunnelling between branches is in the conductivity, and is left out of the shares of the heat and of the medians.", "An element's sites are numbered in the order in which the structure lists them.", "The heat capacity and the diffusivity too are the vibrations' alone.", "Wavevectors q are in the reciprocal axes of the conventional cell.", "The remaining notes are on the crystal's structure and ground state.", "In our tests on oxides, the gap in r²SCAN with a U missed measured ones by 0.5 eV on average, and was about as often too wide as too narrow.", "r²SCAN+U can choose the wrong magnetic order, or give one to a crystal that really has none."], "values": {"conductivity_W_per_m_K": 8.0, "conductivity_by_axis_W_per_m_K": {"a": 11, "b": 7.8, "c": 6.0}, "principal_conductivities_W_per_m_K": [5.0, 7.7, 11], "isotopically_pure_conductivity_W_per_m_K": 8.0, "conductivity_in_100_nm_grains_W_per_m_K": 5.7, "conductivity_by_axis_within_one_100_nm_grain_W_per_m_K": {"a": 7.8, "b": 5.5, "c": 4.3}, "frequency_below_which_heat_is_carried_in_100_nm_grains_cm-1": {"50%": 119, "90%": 323}, "percent_of_heat_by_the_lowest_three_branches_in_100_nm_grains": 48, "lattice_thermal_diffusivity_mm2_per_s": 3.7, "isochoric_heat_capacity_MJ_per_m3_K": 2.15, "heat_carriers": {"median_free_path_nm": 23, "median_speed_km_per_s": 3.6, "median_lifetime_ps": 6.8, "percent_of_heat_capacity_that_carries_half_the_heat": 1.5}, "heat_carriers_along_the_best_direction": {"median_speed_km_per_s": 3.0, "median_lifetime_ps": 7.4, "percent_of_heat_capacity_that_carries_half_the_heat": 0.9}, "heat_carriers_along_the_worst_direction": {"median_speed_km_per_s": 1.9, "median_lifetime_ps": 6.6, "percent_of_heat_capacity_that_carries_half_the_heat": 0.93}, "frequency_below_which_heat_is_carried_cm-1": {"50%": 85, "90%": 276}, "percent_of_heat_by_frequency_cm-1": {"0 to 50": 21, "50 to 100": 35, "100 to 150": 16, "150 to 200": 12, "200 to 250": 4, "250 to 300": 3, "300 to 350": 3, "350 to 400": 2, "over 400": 4}, "percent_of_heat_by_branch": {"1": 21, "2": 25, "3": 15, "4": 4, "5": 6, "6": 4, "7 to 60": 26}, "modes_that_carry_the_most_heat": [{"branch": 2, "at": "q = (1/9, 0, 0)", "equivalent_wavevectors": 2, "frequency_cm-1": 37, "speed_km_per_s": 4.9, "lifetime_ps": 39, "percent_of_heat": 2.5}, {"branch": 3, "at": "q = (1/9, 0, 0)", "equivalent_wavevectors": 2, "frequency_cm-1": 61, "speed_km_per_s": 7.5, "lifetime_ps": 16, "percent_of_heat": 2.5}, {"branch": 2, "at": "q = (0, 0, 1/5)", "equivalent_wavevectors": 2, "frequency_cm-1": 46, "speed_km_per_s": 5.8, "lifetime_ps": 24, "percent_of_heat": 2.4}, {"branch": 3, "at": "q = (0, 1/7, 0)", "equivalent_wavevectors": 2, "frequency_cm-1": 47, "speed_km_per_s": 6.4, "lifetime_ps": 25, "percent_of_heat": 2.4}, {"branch": 2, "at": "q = (1/9, −1/7, 0)", "equivalent_wavevectors": 2, "frequency_cm-1": 52, "speed_km_per_s": 5.3, "lifetime_ps": 28, "percent_of_heat": 2.1}, {"branch": 3, "at": "q = (0, 0, 1/5)", "equivalent_wavevectors": 2, "frequency_cm-1": 53, "speed_km_per_s": 6.8, "lifetime_ps": 14, "percent_of_heat": 2.0}, {"branch": 1, "at": "q = (0, 0, 1/5)", "equivalent_wavevectors": 2, "frequency_cm-1": 34, "speed_km_per_s": 4.4, "lifetime_ps": 31, "percent_of_heat": 1.8}, {"branch": 1, "at": "q = (1/9, 0, 1/5)", "equivalent_wavevectors": 2, "frequency_cm-1": 47, "speed_km_per_s": 4.3, "lifetime_ps": 34, "percent_of_heat": 1.5}], "heat_capacity_weighted_anharmonic_linewidth_percent_of_frequency": 1.1, "cubic_forces_at_classical_thermal_displacements_percent_of_harmonic": 13, "four_phonon_percent_of_heat_carrying_phonons_scattering": 19, "tunnelling_percent_of_conductivity": 5}, "structure": {"cell": {"a": 4.684, "b": 6.744, "c": 7.778, "alpha": 91.31, "beta": 92.82, "gamma": 105.45}, "sites": [["Mn", "1a", 0, 0, 0], ["Mn", "1h", 0.5, 0.5, 0.5], ["P", "2i", 0.0229, 0.6378, 0.2616], ["P", "2i", 0.3886, 0.7544, 0.8109], ["O", "2i", 0.1231, 0.8289, 0.1579], ["O", "2i", 0.1452, 0.3331, 0.5816], ["O", "2i", 0.1929, 0.534, 0.864], ["O", "2i", 0.2045, 0.9081, 0.8236], ["O", "2i", 0.2954, 0.5626, 0.3047], ["O", "2i", 0.3448, 0.2093, 0.0618], ["O", "2i", 0.4548, 0.7344, 0.622]], "relaxed_in": "r²SCAN+U (U = 1.7 eV on Mn)", "starting_structure": "a calculated one from the Materials Project"}, "ground_state": {"method": "r²SCAN+U", "program": "dft", "energy_above_hull_meV_per_atom": 0, "magnetic_order": "antiferromagnetic"}, "notes_on_the_results": {"notes": ["The direction of the lowest principal value lies 37° from c.", "The conductivity would be 32% higher without four-phonon scattering, and 2% lower in the relaxation-time approximation.", "Our own correction for the longest sound waves, which phono3py's mesh samples poorly, gives 13% of the conductivity.", "The grains' walls are taken to scatter every phonon. The conductivity in grains includes 0.37 W/(m K) of tunnelling, which was calculated again with the walls' scattering added to the modes' widths. The values by axis within one grain include tunnelling.", "Tunnelling isn't calculated again for the mean values without four-phonon scattering and with one isotope of each element, but is held at 0.36 W/(m K).", "By the fitted force constants, the lowest optical mode at Γ is 95 cm⁻¹, with 87% of its kinetic energy on O (33% on O4 and 27% on O6) and 13% on P; and the lowest mode of the waves that double the cell, at q = (0, 1/2, 1/2), is 53 cm⁻¹, with 52% of its kinetic energy on O (12% on O5 and 11% on O7), 31% on Mn (19% on Mn2 and 12% on Mn1) and 17% on P (10% on P2). A mode can be low because its atoms are heavy, so these shares needn't show which atom is held most loosely.", "A separate calculation of its harmonic spectrum, by frozen waves, found no imaginary mode at its own wavevectors."]}, "run_times": {"this_property": ["Drawing of randomly displaced supercells: 4 s on 4 vCPUs (AMD EPYC).", "r²SCAN+U single point, 74 runs (spin-polarised): from 27 s (120 atoms, 4 k-points) to 2.9 min (200 atoms, 2×2×2 k-mesh) on 16 vCPUs (AMD EPYC), summing to 99 min.", "PBEsol+U single point, 2 runs (40 atoms, spin-polarised): 12 s (20 k-points) and 39 s (90 k-points) on 16 vCPUs (AMD EPYC).", "PBEsol+U relaxation (40 atoms, 20 k-points, spin-polarised, 7 steps): 22 s on 16 vCPUs (AMD EPYC).", "PBEsol+U single point with band energies, 2 runs (40 atoms, 90 k-points, spin-polarised): 42 s (bands at 37 k-points) and 61 s (bands at 76 k-points) on 16 vCPUs (AMD EPYC).", "PBEsol+U DFPT permittivity and Born charges with their ground state (40 atoms, 40 k-points, further k-points of its own for the field's response, spin-polarised): 3.6 min on 16 vCPUs (AMD EPYC).", "phono3py and FourPhonon, phonon Boltzmann transport with three-phonon scattering and randomly sampled four-phonon processes, after a fit of force constants to given forces (20 atoms, 315 three-phonon q-points): 13 min on 16 vCPUs (AMD EPYC).", "Together these used 32 vCPU-hours."]}}